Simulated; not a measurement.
{"formula": "SrGe2", "space_group": "Pnma", "property": "infrared spectrum", "method": {"name": "r²SCAN, from the harmonic vibrations at Γ and the Born charges", "program": "dft", "known_error": "In our tests of r²SCAN on 200 measured infrared and Raman lines of 41 crystals, half of the frequencies were within 1.6% and nine in ten within 7%, soft ones worst, but no intensity was compared with a measurement."}, "notes": ["By symmetry, the optical modes are 11Ag + 7B1g + 11B2g + 7B3g, seen in Raman spectra alone; 10B1u + 6B2u + 10B3u, seen in infrared spectra alone; and 7Au, seen in neither.", "Only a few kinds of bond are examined in naming a mode's motion, so it may also stretch others.", "The lines are at their harmonic, transverse frequencies. Stability away from Γ wasn't calculated. Intensities are areas, averaged over directions and for a mole of the formula as it's written. A relative one has the largest as 100, and is null where symmetry forbids the line. Brackets give the direction of the field that is absorbed. Only the main shares of the kinetic energy are given.", "The remaining notes are on the crystal's structure and ground state.", "A real form can lie above another if it is made at high pressure or temperature. DFT can also misrank two forms, as r²SCAN puts rutile above anatase, and hcp Co above bcc."], "values": {"infrared_active_lines": 26, "strongest_line_cm-1": 113, "its_intensity_km_per_mol": 133, "total_intensity_km_per_mol": 435, "highest_polar_longitudinal_frequency_cm-1": 289, "lines": [{"frequency_cm-1": 49, "symmetry": "Ag", "relative_intensity": null, "raman_active": true, "kinetic_energy": "Ge 58%, Sr 42%"}, {"frequency_cm-1": 49, "symmetry": "B1g", "relative_intensity": null, "raman_active": true, "kinetic_energy": "Ge 71%, Sr 29%", "motion": "shifts Ge₄ groups"}, {"frequency_cm-1": 54, "symmetry": "B1u (∥ c)", "relative_intensity": 0, "raman_active": false, "kinetic_energy": "Ge 57%, Sr 43%", "motion": "shifts Ge₄ groups"}, {"frequency_cm-1": 55, "symmetry": "B3g", "relative_intensity": null, "raman_active": true, "kinetic_energy": "Ge 71%, Sr 29%"}, {"frequency_cm-1": 55, "symmetry": "Au", "relative_intensity": null, "raman_active": false, "kinetic_energy": "Ge 81%, Sr 19%", "motion": "shifts Ge₄ groups"}, {"frequency_cm-1": 61, "symmetry": "Au", "relative_intensity": null, "raman_active": false, "kinetic_energy": "Ge 90%", "motion": "turns Ge₄ groups"}, {"frequency_cm-1": 63, "symmetry": "Ag", "relative_intensity": null, "raman_active": true, "kinetic_energy": "Ge 66%, Sr 34%", "motion": "shifts Ge₄ groups"}, {"frequency_cm-1": 63, "symmetry": "B2u (∥ b)", "relative_intensity": 0, "raman_active": false, "kinetic_energy": "Ge 93%", "motion": "turns Ge₄ groups"}, {"frequency_cm-1": 64, "symmetry": "B3g", "relative_intensity": null, "raman_active": true, "kinetic_energy": "Ge 87%", "motion": "turns Ge₄ groups"}, {"frequency_cm-1": 65, "symmetry": "B2g", "relative_intensity": null, "raman_active": true, "kinetic_energy": "Ge 59%, Sr 41%", "motion": "shifts Ge₄ groups"}, {"frequency_cm-1": 67, "symmetry": "B2u (∥ b)", "relative_intensity": 0, "raman_active": false, "kinetic_energy": "Ge 95%", "motion": "turns Ge₄ groups"}, {"frequency_cm-1": 69, "symmetry": "Au", "relative_intensity": null, "raman_active": false, "kinetic_energy": "Ge 69%, Sr 31%", "motion": "turns Ge₄ groups"}, {"frequency_cm-1": 70, "symmetry": "B1g", "relative_intensity": null, "raman_active": true, "kinetic_energy": "Ge 93%", "motion": "turns Ge₄ groups"}, {"frequency_cm-1": 72, "symmetry": "B2g", "relative_intensity": null, "raman_active": true, "kinetic_energy": "Ge 56%, Sr 44%"}, {"frequency_cm-1": 73, "symmetry": "B1g", "relative_intensity": null, "raman_active": true, "kinetic_energy": "Ge 67%, Sr 33%", "motion": "turns Ge₄ groups"}, {"frequency_cm-1": 74, "symmetry": "Ag", "relative_intensity": null, "raman_active": true, "kinetic_energy": "Ge 69%, Sr 31%", "motion": "turns Ge₄ groups"}, {"frequency_cm-1": 74, "symmetry": "B3g", "relative_intensity": null, "raman_active": true, "kinetic_energy": "Ge 100%", "motion": "turns Ge₄ groups"}, {"frequency_cm-1": 74, "symmetry": "B1u (∥ c)", "relative_intensity": 0, "raman_active": false, "kinetic_energy": "Ge 71%, Sr 29%", "motion": "turns Ge₄ groups"}, {"frequency_cm-1": 78, "symmetry": "B2g", "relative_intensity": null, "raman_active": true, "kinetic_energy": "Ge 70%, Sr 30%", "motion": "turns Ge₄ groups"}, {"frequency_cm-1": 78, "symmetry": "B3u (∥ a)", "relative_intensity": 20, "raman_active": false, "kinetic_energy": "Sr 75%, Ge 25%"}, {"frequency_cm-1": 81, "symmetry": "B3u (∥ a)", "relative_intensity": 2, "raman_active": false, "kinetic_energy": "Ge 82%, Sr 18%", "motion": "turns Ge₄ groups"}, {"frequency_cm-1": 81, "symmetry": "Ag", "relative_intensity": null, "raman_active": true, "kinetic_energy": "Sr 97%"}, {"frequency_cm-1": 86, "symmetry": "B3u (∥ a)", "relative_intensity": 5, "raman_active": false, "kinetic_energy": "Ge 62%, Sr 38%", "motion": "shifts Ge₄ groups"}, {"frequency_cm-1": 90, "symmetry": "B1g", "relative_intensity": null, "raman_active": true, "kinetic_energy": "Sr 54%, Ge 46%"}, {"frequency_cm-1": 91, "symmetry": "B2g", "relative_intensity": null, "raman_active": true, "kinetic_energy": "Sr 69%, Ge 31%"}, {"frequency_cm-1": 93, "symmetry": "B1u (∥ c)", "relative_intensity": 1, "raman_active": false, "kinetic_energy": "Sr 54%, Ge 46%"}, {"frequency_cm-1": 93, "symmetry": "B3g", "relative_intensity": null, "raman_active": true, "kinetic_energy": "Sr 83%, Ge 17%"}, {"frequency_cm-1": 93, "symmetry": "Ag", "relative_intensity": null, "raman_active": true, "kinetic_energy": "Sr 50%, Ge 50%"}, {"frequency_cm-1": 95, "symmetry": "Au", "relative_intensity": null, "raman_active": false, "kinetic_energy": "Sr 75%, Ge 25%"}, {"frequency_cm-1": 97, "symmetry": "B2g", "relative_intensity": null, "raman_active": true, "kinetic_energy": "Ge 55%, Sr 45%"}, {"frequency_cm-1": 98, "symmetry": "B3u (∥ a)", "relative_intensity": 0, "raman_active": false, "kinetic_energy": "Sr 85%, Ge 15%"}, {"frequency_cm-1": 102, "symmetry": "B1u (∥ c)", "relative_intensity": 41, "raman_active": false, "kinetic_energy": "Sr 60%, Ge 40%"}, {"frequency_cm-1": 102, "symmetry": "B3g", "relative_intensity": null, "raman_active": true, "kinetic_energy": "Sr 60%, Ge 40%"}, {"frequency_cm-1": 103, "symmetry": "B2u (∥ b)", "relative_intensity": 0, "raman_active": false, "kinetic_energy": "Sr 81%, Ge 19%"}, {"frequency_cm-1": 103, "symmetry": "B3u (∥ a)", "relative_intensity": 26, "raman_active": false, "kinetic_energy": "Sr 68%, Ge 32%"}, {"frequency_cm-1": 107, "symmetry": "Ag", "relative_intensity": null, "raman_active": true, "kinetic_energy": "Sr 66%, Ge 34%"}, {"frequency_cm-1": 113, "symmetry": "B2u (∥ b)", "relative_intensity": 100, "raman_active": false, "kinetic_energy": "Sr 61%, Ge 39%"}, {"frequency_cm-1": 114, "symmetry": "Au", "relative_intensity": null, "raman_active": false, "kinetic_energy": "Sr 60%, Ge 40%"}, {"frequency_cm-1": 115, "symmetry": "B2g", "relative_intensity": null, "raman_active": true, "kinetic_energy": "Sr 87%"}, {"frequency_cm-1": 120, "symmetry": "B1u (∥ c)", "relative_intensity": 31, "raman_active": false, "kinetic_energy": "Sr 81%, Ge 19%"}, {"frequency_cm-1": 120, "symmetry": "B1g", "relative_intensity": null, "raman_active": true, "kinetic_energy": "Sr 71%, Ge 29%"}, {"frequency_cm-1": 122, "symmetry": "B3u (∥ a)", "relative_intensity": 47, "raman_active": false, "kinetic_energy": "Sr 68%, Ge 32%"}, {"frequency_cm-1": 123, "symmetry": "Ag", "relative_intensity": null, "raman_active": true, "kinetic_energy": "Sr 63%, Ge 37%"}, {"frequency_cm-1": 124, "symmetry": "B1u (∥ c)", "relative_intensity": 29, "raman_active": false, "kinetic_energy": "Sr 80%, Ge 20%"}, {"frequency_cm-1": 124, "symmetry": "B2g", "relative_intensity": null, "raman_active": true, "kinetic_energy": "Sr 70%, Ge 30%"}, {"frequency_cm-1": 161, "symmetry": "B3u (∥ a)", "relative_intensity": 5, "raman_active": false, "kinetic_energy": "Ge 92%", "motion": "stretches Ge–Ge antisymmetrically"}, {"frequency_cm-1": 164, "symmetry": "Ag", "relative_intensity": null, "raman_active": true, "kinetic_energy": "Ge 86%", "motion": "stretches Ge–Ge antisymmetrically"}, {"frequency_cm-1": 165, "symmetry": "B1u (∥ c)", "relative_intensity": 0, "raman_active": false, "kinetic_energy": "Ge 92%", "motion": "stretches Ge–Ge antisymmetrically"}, {"frequency_cm-1": 166, "symmetry": "B2g", "relative_intensity": null, "raman_active": true, "kinetic_energy": "Ge 91%", "motion": "stretches Ge–Ge antisymmetrically"}, {"frequency_cm-1": 169, "symmetry": "Au", "relative_intensity": null, "raman_active": false, "kinetic_energy": "Ge 96%", "motion": "stretches Ge–Ge antisymmetrically"}, {"frequency_cm-1": 172, "symmetry": "B1g", "relative_intensity": null, "raman_active": true, "kinetic_energy": "Ge 96%", "motion": "stretches Ge–Ge antisymmetrically"}, {"frequency_cm-1": 172, "symmetry": "B2u (∥ b)", "relative_intensity": 0, "raman_active": false, "kinetic_energy": "Ge 93%", "motion": "stretches Ge–Ge antisymmetrically"}, {"frequency_cm-1": 175, "symmetry": "B3g", "relative_intensity": null, "raman_active": true, "kinetic_energy": "Ge 88%", "motion": "stretches Ge–Ge antisymmetrically"}, {"frequency_cm-1": 202, "symmetry": "B1u (∥ c)", "relative_intensity": 12, "raman_active": false, "kinetic_energy": "Ge 97%", "motion": "stretches Ge–Ge"}, {"frequency_cm-1": 204, "symmetry": "B2g", "relative_intensity": null, "raman_active": true, "kinetic_energy": "Ge 96%", "motion": "stretches Ge–Ge"}, {"frequency_cm-1": 205, "symmetry": "B3u (∥ a)", "relative_intensity": 0, "raman_active": false, "kinetic_energy": "Ge 99%", "motion": "stretches Ge–Ge"}, {"frequency_cm-1": 205, "symmetry": "Ag", "relative_intensity": null, "raman_active": true, "kinetic_energy": "Ge 99%", "motion": "stretches Ge–Ge"}, {"frequency_cm-1": 209, "symmetry": "B2u (∥ b)", "relative_intensity": 5, "raman_active": false, "kinetic_energy": "Ge 98%", "motion": "stretches Ge–Ge"}, {"frequency_cm-1": 210, "symmetry": "Au", "relative_intensity": null, "raman_active": false, "kinetic_energy": "Ge 99%", "motion": "stretches Ge–Ge"}, {"frequency_cm-1": 211, "symmetry": "B3g", "relative_intensity": null, "raman_active": true, "kinetic_energy": "Ge 98%", "motion": "stretches Ge–Ge"}, {"frequency_cm-1": 213, "symmetry": "B1g", "relative_intensity": null, "raman_active": true, "kinetic_energy": "Ge 99%", "motion": "stretches Ge–Ge"}, {"frequency_cm-1": 220, "symmetry": "Ag", "relative_intensity": null, "raman_active": true, "kinetic_energy": "Ge 99%", "motion": "stretches Ge–Ge"}, {"frequency_cm-1": 220, "symmetry": "B1u (∥ c)", "relative_intensity": 0, "raman_active": false, "kinetic_energy": "Ge 97%", "motion": "stretches Ge–Ge"}, {"frequency_cm-1": 221, "symmetry": "B2g", "relative_intensity": null, "raman_active": true, "kinetic_energy": "Ge 100%", "motion": "stretches Ge–Ge"}, {"frequency_cm-1": 221, "symmetry": "B3u (∥ a)", "relative_intensity": 0, "raman_active": false, "kinetic_energy": "Ge 99%", "motion": "stretches Ge–Ge"}, {"frequency_cm-1": 285, "symmetry": "Ag", "relative_intensity": null, "raman_active": true, "kinetic_energy": "Ge 100%", "motion": "stretches Ge–Ge symmetrically"}, {"frequency_cm-1": 288, "symmetry": "B3u (∥ a)", "relative_intensity": 1, "raman_active": false, "kinetic_energy": "Ge 100%", "motion": "stretches Ge–Ge symmetrically"}, {"frequency_cm-1": 288, "symmetry": "B1u (∥ c)", "relative_intensity": 0, "raman_active": false, "kinetic_energy": "Ge 99%", "motion": "stretches Ge–Ge symmetrically"}, {"frequency_cm-1": 290, "symmetry": "B2g", "relative_intensity": null, "raman_active": true, "kinetic_energy": "Ge 99%", "motion": "stretches Ge–Ge symmetrically"}]}, "structure": {"cell": {"a": 8.783, "b": 6.586, "c": 11.247}, "sites": [["Sr", "4c", 0.0139, 0.25, 0.1964], ["Sr", "4c", 0.3489, 0.25, 0.9063], ["Ge", "4c", 0.199, 0.25, 0.4538], ["Ge", "4c", 0.436, 0.25, 0.5892], ["Ge", "8d", 0.1966, 0.0573, 0.6485]], "relaxed_in": "r²SCAN", "starting_structure": "a calculated one from the Materials Project"}, "ground_state": {"method": "r²SCAN", "program": "dft", "energy_above_hull_meV_per_atom": 16, "magnetic_order": "none"}, "notes_on_the_results": {"notes": ["The Born charges, as means over directions and each element's atoms, are 2.71 for Sr and −1.35 for Ge. A line's dipole needn't follow from the mean Born charges, since their principal values run from 2.21 to 3.21 for Sr and from −2.70 to −0.25 for Ge.", "The remaining notes are on the crystal's structure and ground state.", "The crystal lies 16 meV per atom above another structure of this formula, a measured one (COD 7221212) in space group P-3m1.", "At its size, the gap in r²SCAN is typically 20 to 40% too narrow, by our tests, and can be under half the real one."]}, "run_times": {"this_property": ["r²SCAN DFPT Γ-point phonons, permittivity and Born charges with their ground state (24 atoms, 54 k-points, 128-point k-mesh for the density and further k-points of its own for the field's response): 22 s on one H100 GPU."]}}